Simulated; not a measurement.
{"formula": "LiBa4Ga5Se12", "space_group": "P-42_1c", "property": "relaxed structure and ground state", "method": {"name": "PBE", "program": "VASP 6.6.1", "in_general": "The crystal is relaxed with density functional theory in VASP, a plane-wave PAW code, using PBE, a GGA functional, with spin. DFT starts from a learned potential's guess (PET-MAD or PET-OMat) where that lies near the starting structure, and from the starting structure too where the guess goes far. A few collinear magnetic orders are tried wherever a moment survives, and the relaxation keeps the starting symmetry unless such an order lowers it. All this is at 0 K, for perfectly ordered crystals, without zero-point energy, spin–orbit coupling, a Hubbard U or long-range dispersion forces. VASP gives the energies, forces and stresses, and our own optimiser moves the atoms and the cell, with the stress corrected for the finite cutoff."}, "structure": {"cell": {"a": 13.859, "c": 6.583}, "sites": [["Li", "2a", 0, 0, 0], ["Ba", "8e", 0.0197, 0.3076, 0.0529], ["Ga", "2b", 0, 0, 0.5], ["Ga", "8e", 0.1424, 0.7559, 0.5518], ["Se", "8e", 0.0141, 0.6411, 0.5525], ["Se", "8e", 0.0968, 0.9042, 0.7352], ["Se", "8e", 0.1948, 0.7924, 0.2048]], "relaxed_in": "PBE", "starting_structure": "a measured one from the Crystallography Open Database", "before_relaxation": {"space_group": "P-42_1c", "cell": {"a": 13.591, "c": 6.515}, "sites": [["Li", "2a", 0, 0, 0], ["Ba", "8e", 0.0224, 0.2997, 0.0478], ["Ga", "2b", 0, 0, 0.5], ["Ga", "8e", 0.1416, 0.7566, 0.553], ["Se", "8e", 0.0123, 0.6405, 0.5455], ["Se", "8e", 0.0896, 0.9, 0.7392], ["Se", "8e", 0.196, 0.7919, 0.2097]]}}, "values": {"volume_Å3_per_atom": 28.74, "density_g_per_cm3": 4.87, "formation_energy_eV_per_atom": -1.23, "band_gap_eV": 1.75, "least_direct_gap_eV": 1.75, "magnetic_order": "none"}, "measured": ["Measured at 93 K: a = 13.591 Å and c = 6.515 Å (Yin et al., Dalton Transactions, 2012; COD 7018053). The relaxed volume is 5.1% larger. In the measured cell, the relaxed fractional coordinates put every atom within 0.12 Å of its measured place."], "notes_on_the_results": {"notes": ["Relaxed LiBa₄Ga₅Se₁₂: space group P-42_1c, 44 atoms in the primitive cell, 28.74 Å³ per atom, 4.87 g/cm³", "Neighbours: Li has 4 Se at 2.57 Å [LiSe₄ tetrahedron, angles 95 to 117°]. Ba has 8 Se (7 at 3.32 to 3.48 and 1 at 3.95 Å) and 1 Ga at 3.88 Å [1 more Se at 4.27 Å]. Ga1 and Ga2 have 4 Se at 2.39 to 2.47 Å [GaSe₄ tetrahedron, angles 101 to 114°]. Se1 has 1 Ga at 2.39 Å and 4 Ba (1 at 3.32, 1 at 3.33 and 2 at 3.40 Å). Se2 has 2 Ga at 2.44 and 2.47 Å, 1 Li at 2.57 Å and 2 Ba at 3.41 and 3.95 Å. Se3 has 2 Ga at 2.45 and 2.46 Å (108° apart) and 2 Ba at 3.43 and 3.48 Å. The shortest Li–Ga distance is 3.29 Å and Ga–Ga 3.93 Å.", "Formation energy: −1.230 eV per atom, from bcc Li (space group Im-3m), bcc Ba (space group Im-3m), α-Ga (space group Cmce) and trigonal Se (space group P3_121).", "Magnetism: no moments survive from a start with parallel spins.", "Band gap (PBE): 1.75 eV, direct, at Γ."]}, "run_times": {"this_calculation": ["The learned potential PET-MAD, first guess at the structure, which DFT may not use (44 atoms): 14 s on 4 vCPUs (Intel Xeon).", "VASP, PBE single point, 2 runs (44 atoms): 4.9 min (4 k-points, spin-polarised, light settings) and 6.5 min (24 k-points) on 32 vCPUs (AMD EPYC).", "The learned potential PET-OMat, finite-difference Hessian to precondition DFT's relaxation (44 atoms): 13 s on 4 vCPUs (AMD EPYC).", "VASP, PBE relaxation (44 atoms, 4 k-points, 4 steps): 12 min on 32 vCPUs (AMD EPYC).", "VASP, PBE single point with band energies (44 atoms, 8 k-points, bands at 52 k-points): 24 min on 32 vCPUs (AMD EPYC).", "Together these used 25 vCPU-hours."]}}